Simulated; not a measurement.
{"property": "binding of a point defect to a dislocation", "host": "InP", "host_structure": "zinc-blende", "dislocation": "perfect 60° dislocation", "burgers_vector": "1/2⟨110⟩, 4.18 Å long", "line": "⟨110⟩", "glide_plane": "{111}", "core": "P core", "form": "glide set, with a 5/7 ring and a single period (rings as seen along the line)", "defect": "Mn in place of In", "series": ["Substitutes for In, and its vacancy, at the perfect 60° dislocation (P core) in InP, by defect", "Mn in place of In at the dislocations of InP, by dislocation"], "definition": "The defect's energy in the perfect crystal less that at its best place found at the core, each over the same cell without it, so that a positive value means attraction. The defect is defined by the atoms added and removed, and may take any shape. The main value has the Fermi level 63% of the way up each method's own gap, which is about as near to the middle as the clean cores stay neutral in HSE06, and on each side the charge that HSE06 makes stable there, among those found. The cores' own bands keep their filling.", "cell": "A periodic cell of 576 atoms, 16.7 Å long along the line, has two straight dislocations of opposite sign. Each lies 20 Å from the nearest other, and the cell was strained to cancel its mean stress, except along the line. They were begun undissociated, and the cell is too small for widely split partials. The two cores are chemically unlike, and can carry opposite charges, which shifts each one's electrostatic potential. One dislocation takes the defect.", "method": "Plane-wave PAW DFT in our DFT code, at 0 K, with no vibrations or spin–orbit coupling. Every run has a cutoff of 330 eV (the middle of its fade, and below the program's default for many elements) and Gaussian smearing of 0.01 eV. r²SCAN relaxed the structures, at its own lattice. The values in HSE06 and a dielectric-dependent r²SCAN hybrid (10.3% exact exchange, which is 1/ε∞ in r²SCAN) are single points on those. Each supercell's energy follows our DFT code's search for lower electronic states, magnetic ones included. The reference is a perfect supercell of 576 atoms with the same length along the line. Forces are under 0.02 eV/Å, at the k-point (¼, ¼, ¼). Charged cells have Kumagai and Oba's correction, with r²SCAN's static permittivity (a mean of 12.7), and the two cells are aligned by the potential at the atoms farthest from the cores. A charge counts only where our own test finds its carriers bound to the defect, and not spread through the cell or along a core. A carrier that only a hybrid's own relaxation would trap is missed.", "search": "At the core the learned potential PET-OMat made 57 relaxations, from unlike sites and from random leaps. At each charge of the main search another learned potential relaxed 37 starts. DFT relaxed 22 structures: the lowest of those and some sites picked for their strain or bonding, and at other charges its own lowest and some with a bond opened. The perfect crystal was searched likewise, with 5 in DFT.", "known_errors": "This kind of calculation missed its small check against measurements. In Si, r²SCAN binds neutral O 44% and neutral B 90% more strongly than measured, and neutral Au 53% more weakly, though measurements average over sites. A weaker check of sites, mostly against images of nitride alloys, passed with 9 of 10: in eight cases in GaN, AlN and diamond (four from one experiment) r²SCAN puts the solute on the observed side of the core, as its size alone would, and in GaN it picks the dislocation that gathers more Al, but not the one that gathers more Mg. Binding energies in other hosts, and the charge levels, are unchecked. In 15 repeats, a cell with 1.8 times the atoms changed r²SCAN's binding by 0.025 eV (3%) on average, and by up to 0.08 eV (20%) for a charged dopant in GaAs. In 5, a longer line changed it by 0.016 eV (1%) on average. In 29 random cases, two searches from different seeds, one twice as wide and neither with exchanges of atoms, gave main values within 0.05 eV in 25. For a vacancy and an interstitial in SiC they differed by 0.6 and 0.7 eV (19 and 66%). In 6 cases the energy at some charge differed by over 0.1 eV, so the other charges and the levels are less sure. On 67 bindings in 14 semiconductors, r²SCAN in VASP differed by 0.024 eV (2%) on average, and at most by 0.18 eV (43%), for Cu in InP. That leaves out five in which VASP ended in another spin state, and those in which it gave no value. In 58 tests of r²SCAN, PBEsol and RPBE on small cells, these settings gave forces within 0.5% of those at 600 eV with the default cores.", "doubts": ["A charged defect's binding here includes the electrostatic potential of a charged line, which depends on the distance to the other core, and in a real crystal on its screening.", "Some of these results are doubtful; see the notes after them."], "charge": {"at_the_core": 1, "in_the_perfect_crystal": -1}, "binding_energy_eV": {"r²SCAN": 0.34, "HSE06": 0.52, "dielectric-dependent r²SCAN hybrid": 0.29}, "agreement": "All find attraction. They span 0.23 eV, or 60% of their mean size.", "by_charge": {"+2": {"r²SCAN at the core": "5 P at 2.39–2.71 Å, 4.0 μB, but not stable while the clean core is neutral, so the core itself may hold these carriers", "r²SCAN in the perfect crystal": "leaves holes in a band"}, "+1": {"r²SCAN at the core": "5 P at 2.43–2.74 Å, 5.0 μB", "r²SCAN in the perfect crystal": "4 P at 2.42 Å, 3.0 μB", "binding_eV": {"r²SCAN": 1.47, "HSE06": 2.16}}, "0": {"r²SCAN at the core": "5 P at 2.37–2.67 Å, 4.0 μB", "r²SCAN in the perfect crystal": "4 P at 2.43 Å, 4.0 μB", "binding_eV": {"r²SCAN": 0.91, "HSE06": 1.01}}, "−1": {"r²SCAN at the core": "5 P at 2.41–2.91 Å, 5.0 μB", "r²SCAN in the perfect crystal": "4 P at 2.46 Å, 5.0 μB", "binding_eV": {"r²SCAN": 0.13, "HSE06": 0.13}}, "−2": {"r²SCAN at the core": "leaves electrons in a band", "r²SCAN in the perfect crystal": "leaves electrons in a band"}}, "charge_levels": {"about": "Transitions between the charges that count, in eV above the perfect crystal's valence edge, so with no shallow, hydrogen-like ones. HSE06 has only the charges that r²SCAN makes stable, or nearly so, in or near its gap, at the core or in the crystal. The core's are given only within the window in which the clean core stays neutral, as judged by the clean array's bands and by opening or forming a bond to trap two carriers, with like trials of one.", "r²SCAN": {"crystal's_gap": 1.03, "in_the_perfect_crystal": {"0/−1": 0.17}, "window": [0.53, 0.89], "at_the_core": "none found", "binding_eV_with_the_Fermi_level_at_the_window's_ends": [0.59, 0.19]}, "HSE06": {"crystal's_gap": 1.36, "in_the_perfect_crystal": {"0/−1": 0.11}, "window": [0.81, 1.2], "at_the_core": {"+1/−1": 1.05}, "binding_eV_with_the_Fermi_level_at_the_window's_ends": [0.61, 0.13]}}, "by_place": {"about": "r²SCAN's binding at each unlike place that it relaxed, with the charge 0 there and in the perfect crystal.", "columns": ["x from the core's middle (Å)", "y", "the clean site's volume (% over the crystal's)", "nearest atoms", "binding (eV)"], "rows": [[-1.5, 0.8, -2.5, "5 P at 2.37–2.67 Å", 0.91], [1.6, -2.5, -6.5, "4 P at 2.32–2.39 Å", 0.55], [-1.8, 1.0, -2.5, "5 P at 2.42–2.88 Å", 0.53], [3.1, 1.0, 0.7, "4 P at 2.42–2.53 Å", 0.51], [1.6, -2.5, -6.5, "4 P at 2.39–2.45 Å", 0.34], [1.3, 4.3, 8.2, "4 P at 2.50–2.60 Å", 0.25], [-8.4, 11.4, 0.0, "4 P at 2.44–2.45 Å", 0.1, "between the dislocations"]]}, "structures_in_r²SCAN": {"about": "Of the main states. Atoms are given in Å from the guest, with z along the line, and at the core y normal to {111}. The crystal's nearest neighbours are 2.56 Å apart. A Löwdin charge depends on its basis, and suits only a comparison of the two places.", "clean_core": {"period_ang": 4.18, "in_8.35_ang_of_line": {"rings_of_3_4_5_or_7_atoms": {"5": 2, "7": 6}, "atoms_without_their_four_usual_neighbours": {"P bonded to 2 In and 1 P": 2, "P bonded to 3 In and 1 P": 2}}, "shortest_and_longest_bonds_ang": {"In–P": [2.49, 2.72], "P–P": [2.21, 2.21]}, "least_and_greatest_bond_angle_deg": [83, 136]}, "at_the_core": {"ang_from_the_core's_middle": 1.8, "side": "away from the extra half-plane (stretched)", "clean_site's_Voronoi_volume_percent_over_the_crystal's": -2.5, "clean_site's_neighbours": {"P": 4}, "electron's_potential_energy_at_the_clean_site_over_the_far_atoms'_eV": 0.03, "nearest_atoms": "5 P at 2.43–2.74 Å", "ang_off_its_site": 0.36, "host_atoms_that_moved_over_0.3_bonds": 1, "Lowdin_charge_e": 1.09, "moment_added_to_the_cell_muB": 5.0, "guest's_Hirshfeld_moment_muB": 4.35, "charge_correction_eV": 0.06, "atoms": ["Mn 0.00 0.00 0.00", "P 0.47 -1.03 -2.15", "P 0.36 2.48 -0.03", "P 0.76 -1.01 2.24", "P -2.61 -0.76 -0.14", "P 2.37 -0.92 -1.04", "In -0.12 -3.41 1.66", "In -0.56 0.17 4.03", "In -0.90 3.50 1.95", "In -0.87 3.44 -2.10", "In -0.32 0.09 -4.30", "In -0.16 -3.47 -2.57", "In -3.97 0.16 1.79", "In 2.83 3.33 0.06", "In -3.86 0.13 -2.18", "P 2.66 -1.24 3.33", "P 0.86 -4.40 -0.48"]}, "in_the_perfect_crystal": {"nearest_atoms": "4 P at 2.46 Å", "ang_off_its_site": 0.0, "host_atoms_that_moved_over_0.3_bonds": 0, "Lowdin_charge_e": 1.09, "moment_added_to_the_cell_muB": 5.0, "guest's_Hirshfeld_moment_muB": 4.35, "charge_correction_eV": 0.05, "atoms": ["Mn 0.00 0.00 0.00", "P 1.16 -0.82 -2.01", "P 1.16 -0.82 2.01", "P -2.32 -0.82 0.00", "P 0.00 2.46 0.00", "In -2.41 -3.35 0.00", "In -3.59 -0.02 -2.05", "In -1.18 3.39 -2.05", "In 1.20 -3.35 -2.09", "In 2.36 3.39 0.00", "In 3.56 -0.02 -2.09", "In 1.20 -3.35 2.09", "In -3.59 -0.02 2.05", "In -1.18 3.39 2.05", "In 3.56 -0.02 2.09", "In 0.02 -0.02 -4.13", "In 0.02 -0.02 4.13"]}}, "notes_on_the_results": {"doubts": ["Atoms over two bonds from the defect moved by up to 1.7 Å, so the core has shifted or been rebuilt, and the value holds for one defect in each 17 Å of line."]}, "run_times": ["r²SCAN relaxation of the host alone in the dipole's cell, with a search for lower electronic states, in our DFT code (576 atoms): 53 s on one H200.", "a search of a defect's sites and shapes, with the learned potential PET-OMat, 2 runs (576 atoms): 125 to 237 s each on 16 vCPUs (AMD EPYC, Intel Xeon).", "r²SCAN relaxation of the defect in the dipole's cell, with a search for lower electronic states, in our DFT code, 22 runs (576 atoms): 97 to 260 s each on one H100.", "relaxations with a learned potential, and not DFT, 10 runs (576 atoms): 2 to 8 s each on one shared H100.", "r²SCAN relaxation of the host after the guest has left, in the dipole's cell, with a search for lower electronic states, in our DFT code, 5 runs (576 atoms): 52 to 72 s each on one H100.", "HSE06 single point of the defect in the dipole's cell, with a search for lower electronic states, in our DFT code, 5 runs (576 atoms): 190 to 246 s each on one H100.", "HSE06 single point of the host alone in the dipole's cell, with a search for lower electronic states, in our DFT code (576 atoms): 116 s on one H100.", "r²SCAN relaxation of carriers that the clean core traps, in the dipole's cell, with a search for lower electronic states, in our DFT code (576 atoms): 379 s on one H200.", "HSE06 single point of carriers that the clean core traps, in the dipole's cell, with a search for lower electronic states, in our DFT code (576 atoms): 240 s on one H200.", "r²SCAN relaxation of carriers that the clean core traps, in the dipole's cell, with a search for lower electronic states, in our DFT code, 7 runs (576 atoms): 55 to 415 s each on one H100.", "HSE06 single point of carriers that the clean core traps, in the dipole's cell, with a search for lower electronic states, in our DFT code, 2 runs (576 atoms): 127 to 142 s each on one H100.", "dielectric-dependent r²SCAN hybrid single point of the defect in the dipole's cell, with a search for lower electronic states, in our DFT code (576 atoms): 283 s on one H100.", "dielectric-dependent r²SCAN hybrid single point of the host alone in the dipole's cell, with a search for lower electronic states, in our DFT code (576 atoms): 153 s on one H100.", "r²SCAN relaxation of the host alone in the perfect supercell, with a search for lower electronic states, in our DFT code (576 atoms): 46 s on one H100.", "r²SCAN relaxation of the defect in the perfect supercell, with a search for lower electronic states, in our DFT code, 5 runs (576 atoms): 91 to 128 s each on one H100.", "HSE06 single point of the defect in the perfect supercell, with a search for lower electronic states, in our DFT code, 3 runs (576 atoms): 279 to 407 s each on one H100.", "HSE06 single point of the host alone in the perfect supercell, with a search for lower electronic states, in our DFT code (576 atoms): 111 s on one H200.", "dielectric-dependent r²SCAN hybrid single point of the defect in the perfect supercell, with a search for lower electronic states, in our DFT code (576 atoms): 277 s on one H100.", "dielectric-dependent r²SCAN hybrid single point of the host alone in the perfect supercell, with a search for lower electronic states, in our DFT code (576 atoms): 148 s on one H200."]}